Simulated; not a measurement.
{"material": "amorphous SiO₂/largely crystalline HfO₂ with an oxide layer of 50% Ba and 50% Bi", "family": "dipole layers between amorphous silica and largely crystalline hafnia", "design": {"dopant": "Ba", "codopant": "Bi", "share": 50}, "added_cations_1e14_per_cm2": {"Ba": 3.63, "Bi": 3.63}, "method": "Learned potentials made this structure. NEP89 quenched the two films, and PET-MAD relaxed them, and then, with every mass set to 25 u, melted the middle of the stack at 5000 K, held it at 3200 K for 4.5 ps, cooled it to 1400 K in 9 ps and then to 100 K, and relaxed it. r²SCAN at 500 eV (PAW, Γ point, dipole correction) then relaxed it for up to 12 steps, towards 0.12 eV/Å. Atoms tagged 0 stayed where the potentials put them, and those tagged 2 moved as one body. The undoped stacks' and crystalline oxides' values were calculated beforehand in the DFT code, with the same PAW files. A threshold shift is the vacuum step of a blank, which is the same stack with a layer of HfO₂, less this stack's.", "check_against_measurements": "This method missed its check: for six elements, differences between mean shifts were 0.32 V off, where 0.25 was allowed and predicting no change gives 0.44. That supports a large change's direction, and not its size. The other quantities are unchecked. No measured shift was compared for Ba. No measured shift was compared for Bi.", "limits": "There is no silicon channel, gate metal or fixed charge, and the layer was put at the interface by hand. The potentials have no explicit long-range electrostatics. PET-MAD's energies favour large dipoles more than r²SCAN's do, so it probably exaggerates differences between layers. The slab's free faces can set its gap. The melt's height is fixed by an assumed volume for each oxide, which the added thickness mostly repeats.", "note": "This is one small glass. Its step scatters from glass to glass by 0.6 to 1.2 V, depending on the layer, so only the mean of many is a prediction. A state's shares are as the DFT code divides it among the atoms, and another division would give other shares.", "zero_of_the_shifts": "The blank only adds HfO₂ to HfO₂, which should shift nothing, yet its vacuum step lies 0.26 ± 0.05 V from that of the stack with no layer, for an unknown cause. So the zero of these shifts is unsure by about that much, and those from the blank were mostly more negative than the measured ones.", "threshold_shift_of_all_cells_V": {"mean": -1.156, "standard_error": 0.077, "cells": 127, "mean_from_the_stack_with_no_layer": -0.893}, "r2SCAN": {"vacuum_step_hafnia_less_silica_eV": 1.533, "slab_gap_eV": 2.422, "highest_filled_state_shares": {"O": 0.86, "Si": 0.0, "Hf": 0.04, "Bi": 0.09, "Ba": 0.0}, "lowest_empty_state_shares": {"O": 0.62, "Si": 0.36, "Hf": 0.0, "Bi": 0.0, "Ba": 0.01}, "threshold_shift_V": -3.324, "largest_force_left_eV_per_angstrom": 0.145, "dopants": {"Ba": {"effective_coordination_number": 4.52, "oxygen_bond_angstrom": 2.623, "share_of_its_oxygens_on_Si": 0.33, "share_of_its_oxygens_on_Hf": 0.6}, "Bi": {"effective_coordination_number": 3.85, "oxygen_bond_angstrom": 2.178, "share_of_its_oxygens_on_Si": 0.13, "share_of_its_oxygens_on_Hf": 0.8}}, "Si_O_Si_bridges": 44, "oxygens_on_one_Si": 7, "O_O_bonds": 0}, "structure_from_the_learned_potentials": {"cell_angstrom": [10.5, 10.5, 30.0], "elements": "O O Si O Si O Si O O O O Si O Si O O Si O O O O O O Si O O O O Si O O O Si Si Si O O Si O O Si O Si O O Si Si O O Si O Si Si O Si Si O O O O O O O O O O O Si O O Si Si Hf O O Hf O Hf Hf O O O O O O Hf O Hf O O O O O Hf Hf O Hf Hf O O Hf Hf O O Hf Hf Hf O O Hf O Hf O O O O O O Hf Hf O O O Hf O Hf O O O O O O O O O O O O Hf O O O Hf Hf O O Bi O Bi Ba Bi O Bi O O O O Ba Ba O O Ba", "tags": "111000110001001010101111110011110111101001001100010100001011100110110101222222112212222211212222122111211211212111222212121211211121111121121121111111111111111111", "positions_angstrom": [[5.56, 9.023, 12.232], [3.703, 5.104, 10.291], [0.623, 6.1, 10.948], [10.055, 2.446, 9.179], [4.059, 4.326, 6.229], [10.076, 6.903, 8.021], [3.395, 5.239, 11.916], [0.092, 0.685, 12.599], [9.13, 8.247, 6.143], [6.52, 6.773, 7.984], [8.006, 0.011, 6.075], [4.521, 8.76, 10.993], [5.602, 4.932, 6.164], [1.937, 6.441, 5.922], [1.2, 7.27, 9.97], [5.473, 0.71, 6.812], [4.943, 0.349, 14.534], [7.048, 4.171, 8.216], [8.002, 8.349, 12.712], [9.766, 10.467, 7.928], [9.143, 0.462, 10.414], [5.466, 7.87, 9.986], [4.03, 9.939, 9.909], [2.962, 0.645, 9.702], [4.903, 3.017, 9.253], [9.736, 6.57, 11.737], [3.003, 5.303, 5.383], [2.064, 6.485, 7.547], [0.055, 0.024, 11.118], [4.721, 1.296, 13.18], [2.065, 3.251, 9.399], [6.446, 10.134, 14.327], [3.913, 1.186, 6.656], [8.95, 7.999, 11.447], [6.47, 3.284, 9.397], [6.447, 7.487, 14.542], [1.777, 5.639, 11.997], [9.46, 9.825, 6.438], [7.164, 3.229, 10.76], [7.665, 1.368, 8.269], [1.809, 9.397, 6.179], [8.087, 7.869, 10.059], [6.841, 5.403, 7.161], [6.835, 9.361, 8.188], [10.25, 8.964, 11.396], [0.58, 3.343, 10.04], [6.793, 7.977, 9.043], [0.389, 10.054, 5.654], [3.007, 0.001, 5.946], [3.522, 2.102, 12.478], [3.948, 2.685, 5.937], [3.513, 3.95, 9.193], [1.074, 7.456, 8.382], [0.328, 6.162, 5.616], [9.141, 1.09, 8.944], [9.542, 6.713, 6.494], [6.745, 4.599, 14.97], [3.537, 4.511, 7.71], [3.361, 1.642, 10.936], [3.854, 9.63, 14.612], [0.129, 4.886, 9.999], [3.166, 1.264, 8.101], [1.465, 8.93, 7.742], [0.614, 2.937, 11.595], [3.146, 8.309, 11.687], [2.218, 7.992, 5.417], [2.209, 1.809, 13.411], [6.561, 8.731, 13.486], [8.254, 5.712, 6.381], [1.377, 0.259, 10.15], [6.946, 0.243, 7.318], [0.637, 2.184, 13.048], [9.912, 8.863, 24.179], [2.909, 2.365, 22.61], [8.158, 4.769, 24.606], [8.161, 0.955, 23.091], [9.907, 2.368, 22.607], [4.66, 0.955, 23.094], [4.704, 5.22, 19.226], [8.122, 1.254, 20.978], [2.909, 7.613, 22.594], [1.161, 10.007, 24.611], [8.248, 9.014, 20.722], [8.164, 10.012, 24.612], [9.911, 5.086, 22.791], [6.411, 8.864, 24.183], [6.409, 10.34, 22.802], [1.162, 6.201, 23.074], [6.419, 4.035, 18.735], [6.399, 6.531, 18.946], [4.657, 10.011, 24.617], [1.098, 9.029, 20.731], [9.916, 7.614, 22.591], [2.911, 3.619, 24.192], [6.41, 3.622, 24.187], [8.158, 2.326, 24.563], [2.918, 2.636, 20.459], [9.909, 3.62, 24.189], [9.912, 10.34, 22.795], [2.96, 4.007, 18.847], [6.458, 6.105, 16.092], [8.21, 5.298, 19.11], [4.662, 2.324, 24.567], [4.664, 6.45, 20.912], [6.455, 7.885, 20.444], [1.161, 0.954, 23.089], [9.907, 2.669, 20.477], [1.188, 6.456, 20.908], [1.16, 7.565, 24.55], [9.928, 7.852, 20.486], [1.161, 4.763, 24.607], [1.137, 5.193, 19.176], [1.465, 5.477, 17.027], [9.927, 4.009, 18.778], [6.411, 5.087, 22.786], [8.163, 7.571, 24.545], [6.406, 2.366, 22.607], [2.912, 5.084, 22.793], [2.866, 7.91, 20.481], [8.161, 6.204, 23.072], [1.217, 1.236, 20.971], [4.662, 4.768, 24.608], [8.167, 6.469, 20.877], [2.91, 8.862, 24.182], [2.677, 1.386, 18.874], [8.167, 0.014, 19.267], [1.156, 2.32, 24.564], [4.651, 8.956, 20.618], [4.653, 5.747, 16.939], [6.637, 1.392, 18.902], [6.412, 7.616, 22.593], [2.935, 6.527, 18.987], [9.918, 1.231, 19.122], [1.161, 3.762, 20.661], [8.167, 3.797, 20.606], [9.971, 6.514, 18.988], [4.664, 7.57, 24.545], [3.675, 3.708, 12.489], [6.449, 2.664, 20.452], [2.91, 10.338, 22.798], [2.71, 9.16, 18.819], [4.653, 1.254, 20.852], [4.661, 6.202, 23.072], [1.162, 0.016, 19.242], [9.926, 9.187, 18.755], [4.463, 6.122, 12.633], [9.884, 9.467, 16.637], [6.586, 9.224, 18.883], [4.692, 10.426, 19.023], [10.235, 5.419, 15.242], [2.21, 8.884, 13.523], [1.783, 7.246, 14.726], [2.866, 7.046, 16.784], [8.163, 5.774, 17.005], [4.861, 1.29, 15.823], [8.367, 0.214, 17.112], [4.706, 3.77, 20.672], [2.436, 2.339, 16.536], [7.113, 2.39, 16.555], [10.497, 2.975, 14.251], [0.982, 0.189, 17.037], [6.682, 5.131, 12.57]]}, "structure_after_r2SCAN": {"cell_angstrom": [10.5, 10.5, 30.0], "elements": "O O Si O Si O Si O O O O Si O Si O O Si O O O O O O Si O O O O Si O O O Si Si Si O O Si O O Si O Si O O Si Si O O Si O Si Si O Si Si O O O O O O O O O O O Si O O Si Si Hf O O Hf O Hf Hf O O O O O O Hf O Hf O O O O O Hf Hf O Hf Hf O O Hf Hf O O Hf Hf Hf O O Hf O Hf O O O O O O Hf Hf O O O Hf O Hf O O O O O O O O O O O O Hf O O O Hf Hf O O Bi O Bi Ba Bi O Bi O O O O Ba Ba O O Ba", "tags": "111000110001001010101111110011110111101001001100010100001011100110110101222222112212222211212222122111211211212111222212121211211121111121121121111111111111111111", "positions_angstrom": [[5.78, 9.068, 12.088], [3.786, 5.059, 10.289], [0.685, 6.077, 10.924], [10.055, 2.446, 9.179], [4.059, 4.326, 6.229], [10.076, 6.903, 8.021], [3.46, 5.258, 11.908], [0.195, 0.582, 12.534], [9.13, 8.247, 6.143], [6.52, 6.773, 7.984], [8.006, 0.011, 6.075], [4.606, 8.837, 10.98], [5.602, 4.932, 6.164], [1.937, 6.441, 5.922], [1.314, 7.199, 9.936], [5.473, 0.71, 6.812], [5.34, 0.528, 14.324], [7.048, 4.171, 8.216], [8.242, 8.526, 12.584], [9.766, 10.467, 7.928], [9.183, 0.462, 10.407], [5.451, 7.863, 9.944], [4.163, 10.027, 9.871], [3.027, 0.661, 9.677], [4.924, 2.98, 9.149], [9.819, 6.598, 11.693], [3.003, 5.303, 5.383], [2.064, 6.485, 7.547], [0.139, 0.001, 11.027], [4.859, 1.308, 12.926], [2.049, 3.302, 9.333], [6.833, 10.369, 14.01], [3.913, 1.186, 6.656], [9.074, 8.026, 11.327], [6.485, 3.218, 9.358], [6.698, 7.668, 14.399], [1.816, 5.572, 11.97], [9.46, 9.825, 6.438], [7.178, 3.147, 10.717], [7.665, 1.368, 8.269], [1.809, 9.397, 6.179], [8.108, 7.818, 10.01], [6.841, 5.403, 7.161], [6.835, 9.361, 8.188], [10.385, 8.926, 11.106], [0.591, 3.339, 10.021], [6.793, 7.977, 9.043], [0.389, 10.054, 5.654], [3.007, 0.001, 5.946], [3.625, 2.145, 12.366], [3.948, 2.685, 5.937], [3.537, 3.921, 9.187], [1.074, 7.456, 8.382], [0.328, 6.162, 5.616], [9.141, 1.09, 8.944], [9.542, 6.713, 6.494], [7.407, 4.82, 14.41], [3.537, 4.511, 7.71], [3.393, 1.762, 10.817], [4.372, 9.74, 14.55], [0.109, 4.873, 10.009], [3.166, 1.264, 8.101], [1.465, 8.93, 7.742], [0.652, 2.875, 11.548], [3.24, 8.518, 11.719], [2.218, 7.992, 5.417], [2.314, 1.795, 13.272], [6.807, 8.886, 13.343], [8.254, 5.712, 6.381], [1.449, 0.292, 10.075], [6.946, 0.243, 7.318], [0.711, 2.088, 12.981], [10.669, 8.79, 23.355], [3.666, 2.293, 21.786], [8.914, 4.697, 23.781], [8.918, 0.883, 22.266], [10.664, 2.295, 21.783], [5.416, 0.883, 22.269], [5.429, 5.104, 18.477], [8.906, 1.176, 20.146], [3.666, 7.541, 21.769], [1.917, 9.935, 23.787], [8.964, 8.95, 19.91], [8.92, 9.939, 23.787], [10.668, 5.014, 21.967], [7.168, 8.792, 23.359], [7.166, 10.268, 21.977], [1.919, 6.129, 22.249], [7.203, 4.014, 18.018], [7.056, 6.532, 17.993], [5.414, 9.938, 23.792], [1.833, 8.976, 19.877], [10.672, 7.541, 21.767], [3.668, 3.546, 23.367], [7.167, 3.55, 23.362], [8.915, 2.253, 23.738], [3.658, 2.507, 19.674], [10.666, 3.547, 23.365], [10.669, 10.268, 21.971], [3.687, 3.922, 18.132], [7.089, 6.174, 15.782], [9.018, 5.182, 18.385], [5.419, 2.251, 23.743], [5.451, 6.393, 20.086], [7.168, 7.831, 19.605], [1.918, 0.882, 22.265], [10.684, 2.541, 19.67], [1.951, 6.41, 20.115], [1.917, 7.493, 23.725], [10.651, 7.804, 19.688], [1.918, 4.691, 23.783], [1.888, 5.126, 18.465], [2.219, 5.335, 16.288], [10.701, 3.924, 17.995], [7.167, 5.014, 21.961], [8.92, 7.499, 23.72], [7.163, 2.294, 21.782], [3.669, 5.011, 21.969], [3.608, 7.876, 19.672], [8.918, 6.132, 22.247], [1.946, 1.131, 20.127], [5.419, 4.696, 23.783], [8.866, 6.413, 20.035], [3.667, 8.79, 23.357], [3.362, 1.287, 18.041], [8.892, -0.04, 18.448], [1.913, 2.248, 23.74], [5.379, 8.906, 19.749], [5.296, 5.442, 16.294], [7.373, 1.348, 18.099], [7.169, 7.544, 21.768], [3.664, 6.446, 18.215], [10.688, 1.156, 18.231], [1.904, 3.676, 19.904], [8.958, 3.697, 19.844], [10.747, 6.438, 18.217], [5.421, 7.498, 23.72], [3.749, 3.743, 12.5], [7.21, 2.598, 19.665], [3.667, 10.266, 21.973], [3.423, 9.035, 17.919], [5.389, 1.157, 20.001], [5.418, 6.13, 22.248], [1.883, -0.107, 18.348], [10.611, 9.096, 17.934], [4.468, 6.204, 12.616], [10.4, 9.273, 15.831], [7.324, 9.173, 18.046], [5.439, 10.397, 18.121], [10.757, 5.488, 14.716], [2.505, 9.333, 13.643], [1.986, 7.549, 14.489], [3.604, 6.925, 16.081], [8.926, 5.689, 16.365], [5.4, 1.606, 15.478], [9.02, 0.167, 16.311], [5.451, 3.663, 19.902], [2.936, 2.603, 15.978], [7.958, 2.445, 15.769], [10.544, 2.843, 14.175], [1.633, -0.1, 16.021], [6.792, 5.364, 12.231]]}, "run_times": ["melt and quench of 2 cells with the learned potential PET-MAD, 64 runs (162 atoms): 2,281 to 5,493 s each on 4 vCPUs (AMD EPYC, Intel Xeon).", "r²SCAN relaxation, 128 runs (162 atoms): 98 to 1,058 s each on 16 vCPUs (AMD EPYC, Intel Xeon).", "HSE06 single point, 4 runs (162 atoms): 398 to 1,083 s each on 16 vCPUs (AMD EPYC, Intel Xeon)."]}